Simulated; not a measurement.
{"formula": "RhSnTe", "space_group": "P2_1/c", "property": "dielectric response", "method": {"name": "r²SCAN perturbation theory, at 0 K", "program": "dft"}, "notes": ["The indices and the reflectance, at normal incidence, hold well below the gap and above the vibrations, and the polarisability is by Clausius and Mossotti's relation. A single permittivity is a mean over directions, and the single index and the reflectance follow from the mean electronic permittivity. The principal indices are listed lowest first, and the birefringence is their spread.", "Tensors have x along a and y in the plane of a and b, and a Born tensor is that of the atom at its site's listed position, with a row for each direction of the field.", "The listed frequencies are harmonic, at Γ and transverse, with each degenerate set given once. Stability away from Γ wasn't calculated.", "The values leave out spin–orbit coupling."], "caution": "Some of these results are doubtful; see the notes after them.", "values": {"static_permittivity": 32.2, "electronic_permittivity": 24.7, "ionic_permittivity": 7.53, "refractive_index": 4.97, "principal_refractive_indices": [4.64, 4.926, 5.32], "birefringence": 0.68, "reflectance_below_the_gap": 0.442, "electronic_polarisability_Å3_per_formula_unit": 14.4, "static_permittivity_tensor": [[30.5, 0, -1.5], [0, 36.5, 0], [-1.5, 0, 29.8]], "electronic_permittivity_tensor": [[23.1, 0, -1.4], [0, 28.3, 0], [-1.4, 0, 22.7]], "born_charges_e": [{"site": "Rh", "mean": -4.26, "tensor": [[-4.18, 0.35, -0.43], [0.2, -4.1, -0.3], [-0.12, -0.47, -4.49]]}, {"site": "Sn", "mean": 3.62, "tensor": [[3.83, -0.51, -0.06], [-0.38, 3.39, 0.24], [-0.11, 0.06, 3.65]]}, {"site": "Te", "mean": 0.63, "tensor": [[0.35, 0.13, 0.49], [0.55, 0.71, -0.54], [0.23, -0.16, 0.84]]}], "infrared_active_frequencies_cm-1": [90, 98, 114, 138, 143, 150, 152, 156, 161, 176, 179, 182, 194, 217, 225], "permittivity_that_each_adds": [0.05, 1.48, 1.16, 0.0, 0.25, 0.18, 0.14, 0.3, 0.0, 0.12, 0.07, 0.33, 1.73, 0.9, 0.8], "other_optical_frequencies_cm-1": [65, 67, 94, 97, 111, 117, 129, 131, 142, 160, 166, 181, 182, 187, 191, 192, 221, 226], "highest_polar_longitudinal_frequency_cm-1": 236}, "structure": {"cell": {"a": 6.723, "b": 6.642, "c": 6.815, "beta": 116.92}, "sites": [["Rh", "4e", 0.234, 0.0024, 0.2162], ["Sn", "4e", 0.1506, 0.6517, 0.3344], ["Te", "4e", 0.3441, 0.1283, 0.6316]], "relaxed_in": "r²SCAN", "starting_structure": "a calculated one from the Open Quantum Materials Database"}, "ground_state": {"method": "r²SCAN", "program": "dft", "energy_above_hull_meV_per_atom": 0, "magnetic_order": "none"}, "notes_on_the_results": {"notes": ["The k-mesh may be coarse for the vibrations. It wasn't refined further, since a small error in their forces would change the static permittivity by under 4%.", "The least direct gap is only 0.47 eV in r²SCAN, whose gaps are usually too narrow, so the electronic permittivity and the figures that grow with it may be too large. In our tests r²SCAN's ε∞ was 7% above measurement in GaAs, but 29% in Cu₂O, whose band edge has d states.", "Of the 7.53 that the ions add to the mean permittivity, 1.73 comes from the vibration at 194 cm⁻¹ (kinetic energy 71% Rh, 19% Te and 10% Sn), 1.48 from that at 98 cm⁻¹ (47% Sn, 39% Te and 14% Rh) and 1.16 from that at 114 cm⁻¹ (70% Sn, 17% Te and 14% Rh). The polar vibrations' mean frequency, weighted by what each adds and taken over inverse squares, is 140 cm⁻¹.", "The lowest optical vibration's kinetic energy is 49% Sn, 38% Te and 13% Rh, and the highest one's 56% Sn and 44% Rh.", "With so narrow a gap the electronic permittivity can be far off.", "The structure's symmetry forbids piezoelectricity.", "The remaining notes are on the crystal's structure and ground state.", "Learned potentials relaxed some other structures of this formula and put them higher, and DFT didn't calculate them, so one may still be lower.", "In r²SCAN, a gap as narrow as this crystal's is often half the real one, or less."], "on_the_method": {"known_error": "In our tests against measurements, in r²SCAN, electronic permittivities over 5, in transition metals' compounds, were typically 16% too high (12 crystals), and static ones from 20 to 40 were 16% off (20, mostly measured at room temperature)."}}, "run_times": {"this_property": ["r²SCAN DFPT Γ-point phonons, permittivity and Born charges with their ground state (12 atoms, 144 k-points, 320-point k-mesh for the density and further k-points of its own for the field's response): 5.4 min on 16 vCPUs (Intel Xeon)."]}}